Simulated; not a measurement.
{"formula": "V2AlC", "space_group": "P6_3/mmc", "property": "the elastic constants, and the bulk, shear and Young's moduli", "method": {"name": "small strains, starting from the crystal as relaxed in PBE", "program": "our DFT code", "run_in": "PBE", "as_run": ["Our DFT code strained the relaxed crystal, in PBE."], "in_general": "The cell is strained slightly along each independent direction, its atoms are relaxed, and the elastic constants are read from the stresses, in the ground state's own method and magnetic order. The moduli are Hill's means for a dense polycrystal at 0 K. They say how a perfect crystal gives at first, and nothing of when it yields or breaks. Our DFT code, VASP or ABINIT gives the forces and stresses, and our own scripts fit the constants to them. Outside our DFT code they also relax the atoms, and they correct VASP's stress for its cutoff."}, "notes": ["Our DFT code strained the relaxed crystal, in PBE."], "values": {"bulk_modulus_in_GPa": 172, "shear_modulus_in_GPa": 133, "Young's_modulus_in_GPa": 317}, "structure": {"cell": {"a": 2.906, "c": 13.132}, "sites": [["V", "4f", "1/3", "2/3", 0.5852], ["Al", "2c", "1/3", "2/3", 0.25], ["C", "2a", 0, 0, 0]], "relaxed_in": "PBE", "starting_structure": "a calculated one from the Materials Project"}, "notes_on_the_results": {"notes": ["Elastic constants in GPa (atoms relaxed under strains of about 2%, x along a and y in the plane of a and b): C₁₁ = 338, C₁₂ = 72.7, C₁₃ = 102, C₃₃ = 322, C₄₄ = 148.", "A polycrystal, by Hill's mean: bulk modulus 172 GPa, shear modulus 133 GPa, Young's modulus 317 GPa, Poisson's ratio 0.19."]}, "run_times": {"this_calculation": ["Our DFT code, PBE relaxation in a fixed cell for the elastic constants, 4 runs (8 atoms, 3,174 k-points): from 9 s (3 steps) to 49 s (5 steps) on 16 vCPUs, summing to 99 s."]}}